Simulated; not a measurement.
{"formula": "CeAg2UO2Te2", "space_group": "P4mm", "property": "band gap", "method": {"name": "HSE06, without phonons or spin–orbit coupling", "program": "dft", "known_error": "We have no test on such magnets, and in our tests on four magnetic dioxides of actinides HSE06 missed the measured gap by 0.3 eV on average."}, "notes": ["The least direct gap is taken within one spin.", "Spin–orbit coupling, which is left out, splits the 5f bands of uranium, and may change this gap markedly.", "HSE06's band edges were sought on its k-mesh, at points where the ground state's bands lie at or near their edges, and where its own levels pointed to a narrower gap. So a place that symmetry doesn't fix is usually taken from those bands, and is only rough.", "HSE06 with spin–orbit coupling isn't set up here for magnets.", "Coordinates of k are in the reciprocal axes of the conventional cell.", "The remaining notes are on the crystal's structure and ground state.", "r²SCAN leaves the 4f electron of trivalent Ce at the Fermi level, which can make an insulator a metal. A partly filled 4f shell has several states in r²SCAN, and a calculation can end in one that is up to 0.1 eV per atom above the lowest.", "A partly filled 5f shell has several states in r²SCAN, and a calculation can end in one that is up to 0.1 eV per atom above the lowest, with another gap and another ranking of the magnetic orders. In our tests, r²SCAN's volumes for metals with moments on uranium ran from 4% too small to 7% too large.", "r²SCAN puts the filled 5f levels of uranium too high and the empty ones too low, so the real gap may be much wider than r²SCAN's.", "r²SCAN can choose the wrong magnetic order, or give one to a crystal that really has none."], "caution": "The crystal's structure or ground state is in some doubt; see the notes after the results.", "structure": {"cell": {"a": 4.158, "c": 10.011}, "sites": [["Ag", "2c", 0.5, 0, 0], ["Ce", "1a", 0, 0, 0.3857], ["U", "1b", 0.5, 0.5, 0.6203], ["O", "2c", 0.5, 0, 0.5053], ["Te", "1a", 0, 0, 0.7977], ["Te", "1b", 0.5, 0.5, 0.2043]], "relaxed_in": "r²SCAN", "starting_structure": "a calculated one from the Open Quantum Materials Database"}, "values": {"band_gap_eV": 0.88, "gap_type": "indirect", "valence_top_at": "M", "conduction_bottom_at": "Γ", "least_direct_gap_eV": 0.96, "least_direct_gap_at": "near k = (0.48, 0.39, 0)", "band_gap_with_spin_orbit_eV": null}, "ground_state": {"method": "r²SCAN", "program": "dft", "energy_above_hull_meV_per_atom": 79, "band_gap_eV": 0.06, "band_gap_with_spin_orbit_eV": 0.0, "magnetic_order": "ferromagnetic", "kind_of_order_is_decided_in_this_method": false}, "notes_on_the_results": {"notes": ["Both edges belong to the majority spin.", "The remaining notes are on the crystal's structure and ground state.", "The ground state's moments on uranium are the spins alone, without the orbital moments that spin–orbit coupling brings. The real moments on uranium, and their order, may be quite different, and in many such metals they vanish.", "A distortion to a lower symmetry strains the crystal by up to 1.0% and shifts atoms by up to 0.03 Å, which is averaged out in the structure that is given."]}, "run_times": {"this_property": ["HSE06 single point with band energies, 4 runs (8 atoms, 36 k-points, spin-polarised): from 3.9 min (bands at 6 k-points) to 5.8 min (bands at 7 k-points) on 16 vCPUs (Intel Xeon), summing to 19 min.", "PBEsol+U single point, 2 runs (8 atoms, 18 k-points, spin-polarised): 27 to 99 s each on 4 vCPUs (Intel Xeon).", "PBEsol+U search for the lowest filling of the orbitals (8 atoms, 18 k-points, spin-polarised, light settings): 3.1 min on 4 vCPUs (Intel Xeon).", "Together these used 5.5 vCPU-hours."]}}